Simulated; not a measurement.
{"formula": "Ba2Fe3O8", "space_group": "P-1", "property": "band gap", "method": {"name": "HSE06, without phonons or spin–orbit coupling", "program": "dft", "known_error": "In our tests on 44 magnetic insulators of 3d metals, HSE06 missed the measured gap, mostly an edge of absorption, by 0.7 eV on average, and was usually too wide."}, "notes": ["Those differ slightly, which adds to the error of any difference between the runs, and can by itself fail a check.", "Whether the gap is direct is judged in the zone of the magnetic cell, which is twice as large as the crystal's primitive cell and folds its bands.", "The remaining notes are on the crystal's structure and ground state.", "r²SCAN+U can choose the wrong magnetic order, or give one to a crystal that really has none.", "With a U, an order of the d orbitals can distort a crystal far more than it really does."], "structure": {"cell": {"a": 5.265, "b": 6.391, "c": 6.476, "alpha": 110.29, "beta": 112.62, "gamma": 94.62}, "sites": [["Ba", "2i", 0.2534, 0.7198, 0.4456], ["Fe", "1a", 0, 0, 0], ["Fe", "2i", 0.4206, 0.2716, 0.9681], ["O", "2i", 0.1019, 0.0242, 0.7617], ["O", "2i", 0.2507, 0.2878, 0.1844], ["O", "2i", 0.3051, 0.4718, 0.7899], ["O", "2i", 0.3613, 0.8746, 0.1546]], "relaxed_in": "r²SCAN+U (U = 2.5 eV on Fe)", "starting_structure": "a guess, made by putting other elements into a known structure and scaling its cell"}, "values": {"band_gap_eV": 2.27, "gap_type": "indirect", "least_direct_gap_eV": 2.44, "sizes_of_the_largest_moments_within_atomic_spheres_μB": {"Fe": 3.3, "O": 0.11}}, "ground_state": {"method": "r²SCAN+U", "program": "dft", "energy_above_hull_meV_per_atom": 54, "band_gap_eV": 1.2, "magnetic_order": "antiferromagnetic"}, "notes_on_the_results": {"notes": ["The remaining notes are on the crystal's structure and ground state.", "The crystal's relaxation began in space group C2/m with 13 atoms in the primitive cell, and didn't keep that symmetry."]}, "run_times": {"this_property": ["HSE06 single point with band energies (26 atoms, 24 k-points, bands at 8 k-points, spin-polarised): 1.8 min on 16 vCPUs (Intel Xeon).", "PBEsol+U single point (26 atoms, 12 k-points, spin-polarised): 12 s on 4 vCPUs (Intel Xeon).", "PBEsol+U single point (26 atoms, 12 k-points, spin-polarised): 20 s on 16 vCPUs (Intel Xeon).", "PBEsol+U search for the lowest filling of the orbitals (26 atoms, 12 k-points, spin-polarised, light settings): 33 s on 4 vCPUs (Intel Xeon).", "HSE06 single point with band energies (26 atoms, 24 k-points, bands at 8 k-points, spin-polarised): 13 min on 16 vCPUs (Intel Xeon).", "Together these used 4.1 vCPU-hours."]}}